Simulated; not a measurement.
{"formula": "Y4Cu7O16", "space_group": "P-1", "property": "band gap and magnetic moments under pressure", "method": {"name": "r²SCAN, from cells of slightly less and more volume with the shape and atoms relaxed, at 0 K", "program": "dft", "known_error": "In our tests of r²SCAN on nine mostly stiff crystals without moments, the gap's dE/d ln V was on average 1.0 eV from the measured one and its dE/dP 7 meV per GPa, though a soft crystal's error per GPa can be many times that, and those tests say nothing of a magnet's slopes."}, "notes": ["The remaining notes are on the crystal's structure and ground state.", "r²SCAN can choose the wrong magnetic order, or give one to a crystal that really has none."], "caution": "Some of these results are doubtful; see the notes after them.", "values": {"gap_slope_with_pressure_meV_per_GPa": 2.4, "gap_slope_with_log_volume_eV": -0.35, "least_direct_gap_slope_with_log_volume_eV": null, "log_moment_slope_with_log_volume": null, "hydrostatic_bulk_modulus_GPa": 147}, "structure": {"cell": {"a": 6.132, "b": 10.005, "c": 10.171, "alpha": 101.65, "beta": 97.11, "gamma": 97.13}, "sites": [["Y", "2i", 0.1052, 0.686, 0.5345], ["Y", "2i", 0.1545, 0.8188, 0.2149], ["Y", "2i", 0.3468, 0.1933, 0.2807], ["Y", "2i", 0.4117, 0.3053, 0.973], ["Cu", "1a", 0, 0, 0], ["Cu", "1b", 0, 0, 0.5], ["Cu", "1c", 0, 0.5, 0], ["Cu", "1f", 0.5, 0, 0.5], ["Cu", "2i", 0.136, 0.7468, 0.8739], ["Cu", "2i", 0.2476, 0.4994, 0.7495], ["Cu", "2i", 0.2603, 0.5021, 0.2571], ["Cu", "2i", 0.266, 0.9972, 0.7623], ["Cu", "2i", 0.3631, 0.2453, 0.6217], ["O", "2i", 0.0196, 0.4893, 0.3513], ["O", "2i", 0.0605, 0.8378, 0.7411], ["O", "2i", 0.0691, 0.1742, 0.6091], ["O", "2i", 0.1129, 0.3897, 0.8545], ["O", "2i", 0.1531, 0.105, 0.9006], ["O", "2i", 0.1711, 0.3266, 0.1466], ["O", "2i", 0.2073, 0.6645, 0.0149], ["O", "2i", 0.2333, 0.0141, 0.4027], ["O", "2i", 0.2397, 0.9961, 0.1212], ["O", "2i", 0.2722, 0.3175, 0.481], ["O", "2i", 0.3339, 0.6822, 0.3573], ["O", "2i", 0.3621, 0.8983, 0.6121], ["O", "2i", 0.3807, 0.6102, 0.6534], ["O", "2i", 0.4253, 0.8152, 0.8903], ["O", "2i", 0.4526, 0.1613, 0.7639], ["O", "2i", 0.4877, 0.5161, 0.1526]], "relaxed_in": "r²SCAN", "starting_structure": "a calculated one from the Materials Project"}, "ground_state": {"method": "r²SCAN", "program": "dft", "energy_above_hull_meV_per_atom": 57, "band_gap_eV": 0.13, "magnetic_order": "ferrimagnetic"}, "notes_on_the_results": {"notes": ["With 1% less and more volume (steps of 0.01 in ln V), and the shape and atoms relaxed, in the same magnetic order, the pressure changes by +1.50 and −1.43 GPa, which is a bulk modulus of 147 GPa. Each 1% of volume changes a by 0.29%, b by 0.41% and c by 0.30%, and the angles too.", "The r²SCAN gap changes by +3 meV when squeezed and by −4 meV when stretched, so dE/d ln V is −0.35 eV and dE/dP is 2.4 meV per GPa.", "The least direct gap is given no slope, since the cell folds the bands of a smaller one.", "The moments are too weak for a slope, at 0.043 μB per atom. From the squeezed cell to the stretched one, the integral of the spin density's size is 0.043, 0.043 and 0.044 μB per atom.", "A slope of under 1 eV in the volume is within the method's error, so even its sign is unsure.", "The remaining notes are on the crystal's structure and ground state.", "Without a U, the gap in r²SCAN of a compound with moments on an open d shell can be several times too narrow."]}, "run_times": {"this_property": ["r²SCAN relaxation in a fixed cell, 9 runs (54 atoms, 72 k-points, spin-polarised): from 2.0 min (2 steps) to 7.9 min (5 steps) on 16 vCPUs (AMD EPYC), summing to 40 min.", "r²SCAN single point with band energies, 3 runs (54 atoms, 72 k-points, spin-polarised): from 3.9 min (bands at 173 k-points) to 5.9 min (bands at 158 k-points) on 16 vCPUs (AMD EPYC), summing to 14 min.", "Together these used 14 vCPU-hours."]}}